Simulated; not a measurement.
{"step": "Mo(CH2CHCH2)Cp(CO)2* → MoCp(CO)2* + CH2CHCH2*", "covered_by": "(Cp)*, 3 in the cell, or 1.7 a nm²", "abbreviations": {"Cp": "cyclopentadienyl, C5H5"}, "face": "Mo(110)", "about": "Part of a network of reactions for the thermal atomic layer deposition of Mo on itself. The slab was cut from the crystal at rev-vdW-DF2's lattice (a = 3.149 Å), and is 6.7 Å thick, with its lowest 50% of atoms held. In rev-vdW-DF2's tests of this slab with Cl, CO and an adatom, a finer k-mesh than the energies' moved an energy of adsorption by up to 0.03 eV (1.5%), a wider cell (where the site was the same) by 0.02 eV (0.8%), and more held layers by 0.02 eV (0.9%), where the percentages are of those energies' mean size. ", "method": "Plane-wave PAW DFT in our DFT code. rev-vdW-DF2 made the structures and vibrations, from starts that learned potentials proposed, and r²SCAN+rVV10, optB88-vdW and RPBE are single points on those structures. optB88-vdW is close kin to rev-vdW-DF2, so their agreement shows little. RPBE has no dispersion, so it binds large fragments too weakly, to the slab and to each other. A star marks what is adsorbed. Energies are electronic, with no zero-point energy unless they say so. PET-MAD ran with D3 dispersion. The slab is Mo100, with its lowest 50 atoms held, in a cell of 1.75 nm² by 25 Å, with a dipole correction. Its k-mesh is 2×2 shifted for structures and 3×3 for energies, which are extrapolated from a Gaussian smearing of 0.2 eV. Each energy had a search for lower electronic states. rev-vdW-DF2's also tested for a magnet, and the other methods have spin only where it found one. In a bond or a structure the slab's atoms are marked (s) and the layer's (l), and z is from the slab's highest atom under the layer alone. Atoms count as bonded within 1.22 times the sum of their covalent radii plus 0.1 Å, and hollows of different stacking aren't told apart. Wavenumbers are with the slab held still, so by the reduced mass the stretch of a bond to one of its atoms is too low, by up to about half where that atom is much the lighter. The layer is held still too, so the stretch of a heavy atom's bond to one of its light atoms can be several times too low. The layer's copies are spectators, and whatever the equation names is added to them. Every structure has that same count, which stay whole on the slab but are arranged anew, and its energy is taken against the layer alone, as its own search arranged it, which needn't be the lowest way. What is added can squeeze the spectators into the rest of a small cell, which can cost more than on a wide face at this coverage. Only a metal atom that is added, bare or in a complex, may bond to spectators, and not if one of its ligands is their like. Any other bond to one counts as another species, and so as another step. Whether such a layer would form, or last at a process's temperature, isn't tested here. Each reactant and product is at its lowest found, in a cell of its own with the whole layer. But Mo(CH2CHCH2)Cp(CO)2* was sought by landing the free molecule, so a lower form may lie behind a barrier. A path may pass through such a form, and the values still count from the given one.", "the_layer_alone_in_rev-vdW-DF2": {"copies_by_their_bonds": {"C to 1 Mo; C to 2 Mo (×4)": 3}}, "search": "The learned potential PET-MAD began 32 scans, tried tops in 112 further arrangements of the spectators, and refined the lowest. DFT tried 2 of its lowest paths, and a lower one may exist. Moves between sites, of the spectators too, are taken to be faster than the step.", "known_errors": ["Against 15 barriers of small molecules on Ru, Rh, Ir and NiAl, derived from measurements (three are those of functionals that match molecular beams, one of them RPBE), the mean absolute error was 0.41 eV (46% of the mean size) in rev-vdW-DF2, 0.50 (55%) in r²SCAN+rVV10, 0.35 (39%) in optB88-vdW and 0.16 (18%) in RPBE. On average rev-vdW-DF2 put the 7 from the gas 0.56 eV (77%) too low, the 5 splittings on the surface 0.29 eV (31%) too low and the 3 recombinations 0.28 eV (22%) too high. In rev-vdW-DF2, 29 differences between them of over 0.2 eV (0.87 on average) were 58% off, and 86% had the right sign. So rev-vdW-DF2 missed our pass mark (0.2 eV and 25%, with differences under 50% off and 85% right in sign). RPBE met it. Trends between faces are barely tested. No measured case had a halogen, a precursor or a large ligand, or was on Mo or a silicide.", "In all 26 whole reactions that were checked against tabulated enthalpies (of metal halides, carbonyls and RuO₄), all four methods put the way from the gaseous precursor to the film too far uphill, by a mean 1.6 to 1.9 eV a molecule (47% to 57% of the mean size). Their spread doesn't show this error, and how it's shared among the steps is unknown.", "That check is of clean faces. Among spectators only two values were checked, water's binding among O on Ru and CO's barrier to burning among O on Rh (with 0.44 of a layer, against the measured 0.5), and the mean absolute error was 0.18 eV (20% of the mean size) in rev-vdW-DF2, 0.33 (37%) in r²SCAN+rVV10, 0.18 (21%) in optB88-vdW and 0.27 (30%) in RPBE. These are too few for a pass.", "A lower arrangement may exist. A fragment that is no step's reactant has seldom had such a start.", "Of 161 random states and tops on covered faces, a search twice as long from another seed found one lower by over 0.1 eV for 29 (18%), by 1.12 eV at most, and only a higher one for 25. It found one for 1 of the 2 that had none.", "In 14 random cases with no spin in the narrower cells, VASP's r²SCAN+rVV10 gave the saddles' heights over their two ends within 0.008 eV of this program's on average (1.0% of their mean size), and 0.04 eV at worst."], "outcome": "On the lowest proposed path DFT found no saddle, and its start relaxed straight to the products. The top is no stationary point: DFT relaxed it with its reacting coordinates held where PET-MAD's path was highest, and with springs on any other bond within the adsorbate that was about to part.", "top_above_the_reactants_eV": {"covered": {"rev-vdW-DF2": 0.05, "r²SCAN+rVV10": 0.03, "optB88-vdW": 0.01, "RPBE": 0.06, "range": "0.05 eV, of values near zero (0.04 eV without RPBE)"}}, "top_above_the_free_molecule_eV": {"covered": {"rev-vdW-DF2": -5.01, "r²SCAN+rVV10": -5.66, "optB88-vdW": -4.81, "RPBE": -1.65, "range": "4.01 eV, 94% of their mean size (0.85 eV without RPBE)", "signs": "agree"}}, "entrance": "PET-MAD pressed the molecule through the layer onto the slab and lifted it off in several ways, and DFT relaxed only the highest point of the lowest one or two, with the height of its centre held and springs that keep its bonds from stretching far, which can raise it. A point whose layer then moved by over 0.8 Å is passed over, so the easiest way in may be lower. It lay 4.8 Å from the slab, and at -0.33 eV against the free molecule in rev-vdW-DF2. So no clear barrier over the gas was seen, but the potential may hide one further in.", "rates": {"about": "By transition-state theory, at kT/h over the highest in free energy of the top and the two sides, with no tunnelling, diffusion or count of equivalent paths. Where two fragments meet, a constant is per site, and is to be multiplied by both coverages. The adsorbate's atoms vibrate harmonically on a rigid slab, with imaginary modes and those under 50 cm⁻¹ raised to that, which understates the entropy of what is loosely bound. They leave out the layer's own vibrations and the entropy of its arrangements. The products apart have no energy here, so no rise to them is counted.", "°C": [200, 300, 400], "forward": {"rev-vdW-DF2_zero_point_change_to_the_top_eV": 0.0, "rev-vdW-DF2_prefactor_over_the_top_at_300_°C_per_s": "5.9e+12", "log10_rate_constant_per_s": {"rev-vdW-DF2": [12.2, 12.3, 12.4], "r²SCAN+rVV10": [12.4, 12.5, 12.6], "optB88-vdW": [12.6, 12.7, 12.7], "RPBE": [12.1, 12.3, 12.4], "range": [0.5, 0.4, 0.3], "range_without_RPBE": [0.4, 0.4, 0.3]}}, "from_the_gas": {"about": "Of an ideal gas that is trapped at every collision, and then either leaves or takes this step, on 15 sites a nm². It assumes a free way to where the path begins, which may be a ready hole in the layer, so the real chance may be orders of magnitude lower.", "collisions_per_site_and_s_at_10_Pa": [5000.0, 4600.0, 4200.0], "log10_chance_per_collision_if_the_way_in_is_free": {"rev-vdW-DF2": [0.0, 0.0, 0.0], "r²SCAN+rVV10": [0.0, 0.0, 0.0], "optB88-vdW": [0.0, 0.0, 0.0], "RPBE": [0.0, 0.0, 0.0], "range": [0.0, 0.0, 0.0], "range_without_RPBE": [0.0, 0.0, 0.0]}}}, "in_rev-vdW-DF2": {"apart": {"Mo(CH2CHCH2)Cp(CO)2*": "Mo to 4 Mo; C to 3 Mo (×3); H to 1 Mo; C to 1 Mo; C to 2 Mo; O to 1 Mo; O to 2 Mo"}, "along_the_path": {"top": {"eV_against_the_top_on_the_structures_mesh": 0.0, "parting_Mo1–C5_Å": 3.06, "bonded": "Mo to 4 Mo; C to 2 Mo (×2); H to 1 Mo (×2); C to 1 Mo; C to 3 Mo (×2); O to 2 Mo (×2)"}, "after": {"eV_against_the_top_on_the_structures_mesh": -0.11, "parting_Mo1–C5_Å": 3.04, "bonded": "Mo to 4 Mo; C to 3 Mo (×3); H to 1 Mo; C to 1 Mo; C to 2 Mo; O to 2 Mo (×2)"}}, "at_the_top": {"bonds_to_the_slab_Å": {"Mo1–Mo(s)": [2.58, 2.92, 3.15, 3.17], "C2–Mo(s)": [2.31, 2.34], "H3–Mo(s)": [2.06], "C5–Mo(s)": [2.34], "C7–Mo(s)": [2.34, 2.4], "H8–Mo(s)": [2.11], "C20–Mo(s)": [2.13, 2.25, 2.34], "O21–Mo(s)": [2.13, 2.5], "C22–Mo(s)": [2.12, 2.26, 2.35], "O23–Mo(s)": [2.12, 2.42]}, "own_bonds_Å": {"C2–H3": 1.15, "C2–C5": 1.47, "C5–C7": 1.44, "C7–H8": 1.14, "Mo1–C10": 2.41, "Mo1–C12": 2.37, "C10–C12": 1.43, "Mo1–C14": 2.35, "C12–C14": 1.42, "Mo1–C16": 2.39, "C14–C16": 1.43, "Mo1–C18": 2.45, "C10–C18": 1.43, "C16–C18": 1.42, "Mo1–C20": 2.06, "C20–O21": 1.36, "Mo1–C22": 2.07, "C22–O23": 1.37}, "bader_charge_e": -2.84, "bader_charges_e": {"Mo1": 1.06, "C2": -0.39, "C5": -0.17, "C7": -0.34, "C10": -0.14, "C12": -0.11, "C14": -0.11, "C16": -0.12, "C18": -0.12, "C20": -0.26, "O21": -1.08, "C22": -0.28, "O23": -1.08}, "work_function_eV": {"the_layer_alone": 3.71, "with_it": 3.58}, "wavenumbers_cm-1": "27i 59 79 102 124 156 168 181 212 222 225 266 292 311 318 329 342 349 364 374 423 424 434 487 518 563 571 578 587 685 719 779 800 810 822 823 882 899 928 959 997 1001 1004 1038 1045 1054 1059 1068 1115 1125 1150 1248 1294 1345 1345 1352 1356 1415 1423 2394 2476 2943 3043 3127 3136 3146 3151 3158 3164", "to_the_nearest_spectators_Å": ["H4–H(l) 2.01", "H15–H(l) 2.33", "O23–C(l) 2.86"]}}, "notes": ["The clean face's top is no saddle."], "doubts": ["Some of these results are doubtful; see the notes after them."], "notes_on_the_results": {"doubts": ["In rev-vdW-DF2 2 of 4 starts of Mo(CH2CHCH2)Cp(CO)2* didn't stay as they were. The lowest of those became MoCp(CO)2* + CH2CHCH2*, 0.08 eV below the given state, which may be short-lived.", "On PET-MAD 19 of 112 starts of Mo(CH2CHCH2)Cp(CO)2* on the clean face broke up, so it may split as it lands. Its state is only the lowest that stayed whole."]}, "run_times": ["a search for a fragment's layers with the learned potential PET-MAD (190 atoms): 2,971 s on 16 vCPUs (AMD EPYC).", "anneals by molecular dynamics, and relaxations with a learned potential, and not DFT (130 atoms): 124 s on one shared H100.", "relaxations with a learned potential, and not DFT (130 atoms): 2 s on one shared H100.", "rev-vdW-DF2 relaxation of a slab in our DFT code, 4 runs (130 atoms): 155 to 189 s each on 16 vCPUs (AMD EPYC).", "rev-vdW-DF2 single point on a slab in our DFT code, with a search for lower electronic states, 2 runs (130 atoms): 88 to 773 s each on 16 vCPUs (AMD EPYC).", "a search for a fragment's poses with the learned potential PET-MAD (123 atoms): 1,533 s on 16 vCPUs (AMD EPYC).", "a search for a step's saddles with the learned potential PET-MAD, 2 runs (123 to 153 atoms): 2,060 to 4,215 s each on 16 vCPUs (AMD EPYC).", "a search for a fragment's poses among spectators with the learned potential PET-MAD (153 atoms): 2,327 s on 16 vCPUs (Intel Xeon).", "rev-vdW-DF2 search for a saddle and its ends in our DFT code, with the learned potential PET-MAD choosing the steps (153 atoms): 3,530 s on 16 vCPUs (AMD EPYC).", "r²SCAN+rVV10 single point on a slab in our DFT code, with a search for lower electronic states, 2 runs (130 to 153 atoms): 260 to 632 s each on 16 vCPUs (AMD EPYC, Intel Xeon).", "optB88-vdW single point on a slab in our DFT code, with a search for lower electronic states, 2 runs (130 to 153 atoms): 120 to 227 s each on 16 vCPUs (AMD EPYC, Intel Xeon).", "RPBE single point on a slab in our DFT code, with a search for lower electronic states, 2 runs (130 to 153 atoms): 71 to 128 s each on 16 vCPUs (AMD EPYC).", "a run of our DFT code that needed more memory (153 atoms): 399 s on 16 vCPUs (AMD EPYC).", "rev-vdW-DF2 single point on a slab in our DFT code, with a search for lower electronic states (153 atoms): 498 s on 32 vCPUs (Intel Xeon).", "rev-vdW-DF2 force constants of an adsorbate by finite differences in our DFT code, 4 runs (153 atoms): 1,848 to 2,766 s each on 16 vCPUs (AMD EPYC, Intel Xeon)."]}